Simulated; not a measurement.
{"formula": "KNa2AsO4", "space_group": "I-42m", "property": "spin–orbit splittings at the band edges", "method": {"name": "r²SCAN with spin–orbit coupling", "program": "dft", "known_error": "In our tests on 11 semiconductors with no atom heavier than tellurium, r²SCAN's split-off energies were typically 5% under the measured ones (in Carrier and Wei, arXiv:cond-mat/0403409), while its gaps are usually too narrow, and its spin splittings have had only one test against measurement (Sakano et al., arXiv:1205.3005)."}, "notes": ["The bands, and so the gap, were made self-consistent with spin–orbit coupling, with no atom moved.", "Coordinates of k are in the reciprocal axes of the conventional cell.", "The remaining notes are on the crystal's structure and ground state.", "The gap in r²SCAN is typically 20 to 30% too narrow, by our tests."], "structure": {"cell": {"a": 5.728, "c": 7.246}, "sites": [["K", "2a", 0, 0, 0], ["Na", "4d", 0, 0.5, 0.25], ["As", "2b", 0, 0, 0.5], ["O", "8i", 0.1732, 0.1732, 0.368]], "relaxed_in": "r²SCAN", "starting_structure": "a calculated one, made by putting other elements into a structure from the Materials Project or the Crystallography Open Database and relaxing it with the learned potential PET-OMat"}, "values": {"r²SCAN_gap_without_the_coupling_eV": 4.4, "r²SCAN_gap_with_the_coupling_eV": 4.39, "valence_top_at": "near k = (0.03, 0.01, 0.99)", "conduction_bottom_at": "Γ", "valence_spin_splitting_meV": 1, "conduction_spin_splitting_meV": 0, "conduction_spin_splitting_coefficient_α_eV_Å": "under 0.05"}, "ground_state": {"method": "r²SCAN", "program": "dft", "energy_above_hull_meV_per_atom": 0, "magnetic_order": "none"}, "notes_on_the_results": {"notes": ["Without the coupling, the valence edge at the zone-boundary point k = (0, 0, 1) has three levels within 1.7 meV. With it, the second pair of levels there lies 1.6 meV lower than the first, and the third 17 meV lower. The closest fit to one threefold level has a split-off energy of 16 meV. That doesn't count as a value, since unrelated levels can fit so small an energy by chance.", "Without the coupling, the conduction edge isn't a threefold level that lies clear of the other bands, so it gets no split-off energy.", "Spins at the valence edge: the band's two branches lie 1.5 meV apart. The edge lies 0.029 Å⁻¹ from the zone-boundary point k = (0, 0, 1), where time reversal makes them meet, and under 1 meV higher than the band there. At that point the level is fourfold, or nearly, so no one linear coefficient describes it.", "Spins at the conduction edge: the band's two branches lie within 1 meV of each other. Near Γ they have no splitting that is linear in k, or one with a coefficient under 0.05 eV Å."]}, "run_times": {"this_property": ["r²SCAN+SOC single point with band energies (8 atoms, 72 k-points, with a search for the band edges over many further k-points): 7 s on 16 vCPUs (AMD EPYC)."]}}